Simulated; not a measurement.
{"formula": "NaPrTiO4", "space_group": "P4/nmm", "property": "surface energy and band edges", "of": {"face": "(0 0 1)", "termination": "Na, with O at 0.12 Å beneath it as cut"}, "method": {"name": "r²SCAN on a slab, with HSE06 for the band edges that are marked so", "program": "our DFT code", "known_error": "In our tests on ten faces, ionisation energies were on average 0.4 eV off in HSE06 and 0.8 in r²SCAN, and up to 1.1 and 1.7 too low (MgO), and seven faces' affinities 0.3 and 0.4 eV off on average, and up to 0.9 and 1.2; the surface energy is untested."}, "notes": ["The cut breaks 14.3 Na–O (2.28 Å) bonds per nm², for the two new faces together.", "The band edges leave out the 4f levels of Pr, which may really lie in the gap and set the ionisation energy or the affinity.", "The slab is bare and stoichiometric. A learned potential (PET-OMat) chose its cut and starting positions, from which r²SCAN relaxed it, with its middle held. A reconstruction may have been missed.", "The remaining notes are on the crystal's structure and ground state.", "Pr is calculated as trivalent, with its 4f electrons held in the core, so their moment and levels are left out. Its PAW file is pslibrary's, regenerated with an added f projector that was set by agreement with VASP.", "Pr's filled 4f level can really lie above the anions' bands, and narrow the gap greatly.", "The gap in r²SCAN is usually too narrow, unless a real 4f level lies inside it."], "structure": {"origin_choice": 2, "cell": {"a": 3.734, "c": 13.087}, "sites": [["Na", "2c", 0.25, 0.25, 0.0826], ["Pr", "2c", 0.25, 0.25, 0.3903], ["Ti", "2c", 0.25, 0.25, 0.7749], ["O", "2c", 0.25, 0.25, 0.5715], ["O", "2c", 0.25, 0.25, 0.9081], ["O", "4f", 0.75, 0.25, 0.262]], "relaxed_in": "r²SCAN", "starting_structure": "a calculated one from the Materials Project", "slab": {"atoms": 28, "thickness_A": 26.2, "surface_cell": {"a": 3.73, "b": 3.73, "gamma": 90.0}}}, "values": {"surface_energy_J_per_m2": 0.45, "ionisation_energy_eV": 5.05, "electron_affinity_eV": 2.02, "ionisation_energy_hse06_eV": 5.81, "electron_affinity_hse06_eV": 1.54, "gap_at_face_eV": 3.03, "tensile_surface_stress_averaged_over_directions_N_per_m": 0.5, "outer_atoms_move_out_from_slab_middle_A": {"Na": -0.07}}, "ground_state": {"method": "r²SCAN", "program": "our DFT code", "energy_above_hull_meV_per_atom": 0, "magnetic_order_without_4f_moments": "none"}, "run_times": {"this_property": ["The learned potential PET-OMat, first guess at the structure, which DFT may not use (14 atoms): 8 s on 4 vCPUs (AMD EPYC).", "The learned potential PET-OMat, screening and relaxations of candidate slabs, 3 runs (at most 128 atoms): from 91 s (1 face) to 5.5 min (12 faces) on 16 vCPUs (AMD EPYC), summing to 9.1 min.", "Our DFT code, r²SCAN relaxation in a fixed cell (14 atoms, 25 k-points, cell with vacuum, 5 steps): 12 s on 4 vCPUs (AMD EPYC).", "Our DFT code, r²SCAN relaxation in a fixed cell, 7 runs (cell with vacuum): from 10 s (28 atoms, 25 k-points, 2 steps) to 62 s (70 atoms, 10 k-points, 9 steps) on 16 vCPUs (AMD EPYC), summing to 4.2 min.", "Our DFT code, r²SCAN single point, 9 runs: from 8 s (14 atoms, 16 k-points, cell with vacuum) to 29 s (42 atoms, 4 k-points, cell with vacuum) on 4 vCPUs (AMD EPYC), summing to 2.6 min.", "Our DFT code, r²SCAN single point, 6 runs (12 k-points, cell with vacuum): from 17 s (42 atoms) to 60 s (70 atoms) on 16 vCPUs, summing to 3.1 min.", "Our DFT code, r²SCAN single point with band energies, 4 runs (cell with vacuum): from 12 s (28 atoms, 36 k-points, bands at 23 k-points) to 68 s (70 atoms, 12 k-points, bands at 21 k-points) on 16 vCPUs, summing to 3.2 min.", "Our DFT code, r²SCAN single point with band energies (14 atoms, 36 k-points, bands at 1 k-point): 6 s on 4 vCPUs (AMD EPYC).", "Our DFT code, HSE06 single point with band energies (14 atoms, 36 k-points, bands at 2 k-points): 43 s on 16 vCPUs (AMD EPYC).", "Our DFT code, HSE06 single point, 4 runs (cell with vacuum): from 36 s (14 atoms, 16 k-points) to 10 min (42 atoms, 4 k-points) on 16 vCPUs (AMD EPYC), summing to 22 min.", "Together these used 11 vCPU-hours.", "These runs were for 4 cuts of its faces together."]}}